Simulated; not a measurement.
{"formula": "KPt2S3", "space_group": "R-3m", "property": "large polarons", "method": {"name": "r²SCAN, by Fröhlich's model and Feynman's solution of it, from the band masses, the Born charges and the vibrations at Γ", "program": "dft", "known_error": "In our tests on six simple semiconductors and halides, the electrons' coupling lay within 20% of the value that follows from measurements in five (listed by Devreese, arXiv:cond-mat/0004497) and was half of it in CuCl (whose measured phonon we took from memory), and holes, edges of d or f bands and compounds of Pb, Bi or Po weren't tested."}, "notes": ["Spin–orbit coupling is left out. Where an edge is made of the levels of Pt, other than s levels, it can change that carrier's mass severalfold, and the other values change with the mass.", "Masses are in electron masses, at the polar phonons' energy from each band edge, and α is the Fröhlich coupling. The model leaves out short-range forces, which can trap a carrier whatever its α.", "Here k is in the reciprocal vectors of the cell that is given.", "The remaining notes are on the crystal's structure and ground state.", "The gap in r²SCAN is typically 20 to 30% too narrow, by our tests."], "caution": "Some of these results are doubtful; see the notes after them.", "values": {"electron_frohlich_coupling": null, "electron_polaron_binding_meV": null, "electron_polaron_mass_m_e": null, "hole_frohlich_coupling": null, "hole_polaron_binding_meV": null, "hole_polaron_mass_m_e": null, "mean_longitudinal_polar_phonon_meV": null}, "structure": {"cell": {"a": 7.087, "c": 19.208}, "sites": [["K", "6c", 0, 0, 0.194], ["Pt", "3a", 0, 0, 0], ["Pt", "9e", 0.5, 0, 0], ["S", "18h", 0.1704, 0.8296, 0.0613]], "relaxed_in": "r²SCAN", "starting_structure": "a measured one from the Crystallography Open Database"}, "ground_state": {"method": "r²SCAN", "program": "dft", "energy_above_hull_meV_per_atom": 0, "magnetic_order": "none"}, "notes_on_the_results": {"notes": ["A polar vibration is so soft that the coupling depends on small errors in the forces. The lowest polar one lies at 50 cm⁻¹, and its kinetic energy is 68% K and 28% Pt. Adding (2.5 meV)² to the square of each vibration's energy changes the coupling by more than our limit of 8%.", "ε∞ is 7.54 and ε₀ is 10.6, and 1/ε∞ − 1/ε₀, as a mean over directions, is 0.0414. The longitudinal polar modes that screen most lie between 7 and 41 meV. One mean stands for them only roughly. Of all this, only ε∞ counts as a value.", "Electrons, at the zone-boundary point k = (0, 0.5, 1): the conductivity mass is 0.48, and α uses ⟨√m⟩² = 0.55. Summed over the polar modes, α is 1.03, and with a mean phonon of 14 meV the length √(ħ/2mω) is 22.2 Å. The polaron is bound by 14.7 meV, and its mass is 0.59. With the band's anisotropy, the coupling is taken to add to the polaron's mass as α = 1.14 would in a round band. By direction and band, the masses run from about 0.25 to 0.93 or more, so one mass stands for them only roughly. None of these numbers for the electrons counts as a value, since they rest on that soft vibration.", "Holes, at the zone-boundary point k = (0, 0.5, 1): the conductivity mass is 1.1, and α uses ⟨√m⟩² = 3.0. Summed over the polar modes, α is 2.28, and with a mean phonon of 14 meV the length √(ħ/2mω) is 9.7 Å. The polaron is bound by 31.8 meV, and its mass is 1.8. By direction and band, the masses run from about 0.92 to 34 or more, so one mass stands for them only roughly. None of these numbers for the holes counts as a value, since they rest on that soft vibration, and since their band is so far from a parabola that the fitted conductivity mass may be far too light.", "With so narrow a calculated gap, ε∞ and a light band's mass can be far off, and the polarons' values with them."]}, "run_times": {"this_property": ["r²SCAN DFPT Γ-point phonons, permittivity and Born charges with their ground state (12 atoms, 108 k-points, further k-points of its own for the field's response): 56 s on 16 vCPUs (AMD EPYC).", "r²SCAN single point with band energies (12 atoms, 50 k-points, bands at 98 k-points): 9 s on 16 vCPUs (AMD EPYC).", "Together these used 17 vCPU-minutes."]}}